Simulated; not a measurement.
{"formula": "BaLu2O4", "space_group": "Pnma", "property": "point defect", "of": {"defect": "Ce on Lu's site", "site": ["Lu", "4c", 0.0724, 0.25, 0.3897]}, "method": {"name": "r²SCAN supercell at one k-point, searched from several starting structures in PBEsol, corrected for its size, and set against HSE06's band edges, with the energies of the states that are stable or nearly so from a larger supercell of 168 atoms", "program": "VASP 6.6.1, with our DFT code for the band edges and the permittivity, and pydefect 0.10.1 for the correction", "known_error": "Levels of a 4f shell weren't checked against measurement, but in r²SCAN Eu's lay 1.1 and 2.9 eV nearer the valence band, in two crystals, than an empirical model of spectra puts them; formation energies were 0.5 eV off for Schottky and Frenkel pairs, nearly all in halides, and a like calculation of neutral oxygen vacancies was 0.8 eV off; those tests had no larger supercell."}, "notes": ["Each charge's spin was chosen at a k-point that splits degenerate levels, and in PBEsol unless another came close there, so a higher one may be the true one. Only the nearest neighbours are listed, so longer bonds may be left out. An element's sites are numbered in the order in which the structure lists them. HSE06 often makes so wide a gap too narrow, by a few tenths of an eV or, in the widest, by over 2 eV, so levels may lie further from one edge or both than is given, and one just inside the true gap may be missed. The edges' error also passes into the formation energies of charged states, and of those with a shallow or localised carrier.", "The remaining notes are on the crystal's structure and ground state.", "The gap in r²SCAN is typically 20 to 30% too narrow, by our tests."], "caution": "The crystal's structure or ground state is in some doubt; see the notes after the results.", "values": {"host_band_gap_eV": 4.69, "stable_charges": [1, 0], "further_charges_may_be_stable": true, "transition_levels": [{"charges": "+1/0", "above_valence_band_eV": 3.15, "below_conduction_band_eV": 1.54}], "formation_energy_with_fermi_level_at_valence_band_top_eV": {"+1": -3.01, "0": 0.14, "-1": 5.54}, "formation_energy_with_fermi_level_in_mid_gap_eV": -0.66, "growth_for_these_energies": {"favours_the_defect": "most", "chemical_potentials_from_elements_at_0_K_eV": {"Ce": -2.06, "Lu": -2.56}, "in_equilibrium_with": ["solid BaCe₂O₄ from the Materials Project"]}, "unpaired_electrons": {"+1": 0, "0": 1}, "capture_of_a_carrier": {"charge_before": 0, "captures": "hole", "zero_phonon_line_eV": 3.15, "relaxation_energy_eV": 0.95, "mean_phonon_energy_meV": 61, "huang_rhys_factor": 15.7, "classical_barrier_to_nonradiative_capture_eV": 1.27, "emission_peak_if_radiative_eV": 2.2, "emission_width_at_300_K_eV": 0.62}}, "structure": {"cell": {"a": 10.299, "b": 3.379, "c": 11.93}, "sites": [["Ba", "4c", 0.2463, 0.25, 0.1499], ["Lu", "4c", 0.0724, 0.25, 0.3897], ["Lu", "4c", 0.0782, 0.25, 0.8921], ["O", "4c", 0.07, 0.25, 0.5738], ["O", "4c", 0.2908, 0.25, 0.8461], ["O", "4c", 0.3866, 0.25, 0.5179], ["O", "4c", 0.4804, 0.25, 0.2825]], "relaxed_in": "r²SCAN", "starting_structure": "a calculated one from the Materials Project"}, "ground_state": {"method": "r²SCAN", "program": "our DFT code", "energy_above_hull_meV_per_atom": 0, "magnetic_order": "none"}, "notes_on_the_results": {"notes": ["Charges from +1 to −3 were calculated, in a supercell of 84 atoms whose images lie 10.1 Å apart. There, at one mean-value k-point, away from Γ, VASP relaxed 47 defect structures with PBEsol, and then, with r²SCAN, the best at each charge that the defect held. A relaxation stops, often at its first step in the second functional, once it is predicted to gain under 4 meV more in the first or 8 meV in the second, and that gain is counted. One that runs out of steps may have up to 50 meV left. The size correction (after Kumagai and Oba) uses a static permittivity of 16.3 to 18.8 by axis. Each of two sites of Lu had its own search through the charges. The numbers here are for the site Lu1, on which the defect costs least in r²SCAN, to within 0.05 eV, at a charge of 0.", "Aligned by the mean electrostatic potential, HSE06's valence-band top lies 0.92 eV below r²SCAN's, and its conduction-band bottom 0.28 eV above r²SCAN's, whose gap is 3.50 eV with the supercell's settings. Unless it is said below, a deep level stays put while those edges move, so its depth changes by that edge's shift.", "With r²SCAN, VASP also relaxed the states that are stable or nearly so in a larger supercell, of 168 atoms whose images lie 14.5 Å apart, and corrected them likewise. That changed their energies by −0.02 eV at +1 and −0.02 eV at 0. The results include those changes, while the structures, the relaxation that follows a capture and any other state's energy are the first cell's. Counting from the valence-band top, the first cell alone gave (+1/0) at 3.15 eV.", "At a charge of +1, it has 6 O at 2.22 to 2.29 Å, where Lu had 6 O at 2.20 to 2.28 Å. At a charge of 0, with one unpaired electron and 94% of the atoms' spin on one Ce, it has 6 O at 2.31 to 2.41 Å, where Lu had 6 O at 2.20 to 2.28 Å.", "At a charge of 0 the defect can capture a hole from the valence-band top, which frees 3.15 eV. The atoms then move, by 1.9 amu^½ Å in mass-weighted distance, and give 0.95 eV to phonons, so the emission peaks at 2.20 eV. Of that relaxation, 0.33 eV is the correction for the cell's size, mostly for the ions' polarisation beyond it. The motion and its forces are only those within the cell. By the forces that set off that motion, the phonons' mean energy is 61 meV, and so the Huang–Rhys factor is 16. That makes the band 0.57 eV wide at half its height in the cold, and 0.62 eV at 300 K. The two states' parabolas cross 1.3 eV up, which is the classical barrier to capture without light. Any error in HSE06's gap passes into these energies. Stiff modes rule the phonons' mean energy, so the Huang–Rhys factor is a lower bound. This isn't the light of a transition within Ce's own d or f shells, which wasn't calculated. In our tests in GaN, this method's emission peaks were 0.15 to 0.9 eV too low.", "Where Ce has a partly filled d or f shell, its levels are less sure, since r²SCAN misplaces such a shell. At a charge of −1 a state with two unpaired electrons lay lowest in PBEsol, but had some of its charge in a band. So the one that was kept, with no unpaired electrons, may be an excited state, and that charge more stable than it seems. Spin–orbit coupling is left out, though it is strong in the f shell of Ce.", "The levels on the other site are only for information, and are from r²SCAN's energies in the first supercell, counted from HSE06's valence-band top. On Lu2 it costs 0.05 eV less in mid-gap, and has (+1/0) at 3.31 eV.", "O₂ is taken as no richer than at 1000 K and 1 bar, and all else is at 0 K. With the Fermi level less than 3.01 eV above the valence-band top its energy is below zero, so it would form until it had pushed the Fermi level back.", "The remaining notes are on the crystal's structure and ground state.", "Learned potentials relaxed some other structures of this formula and put them higher, and DFT didn't calculate them, so one may still be lower."]}, "run_times": {"this_property": ["Our DFT code, r²SCAN single point (28 atoms, 24 k-points): 40 s on 4 vCPUs (Intel Xeon Platinum 8259CL).", "Our DFT code, HSE06 single point with band energies (28 atoms, 12 k-points, bands at 3 k-points): 2.3 min on 16 vCPUs (AMD EPYC).", "Our DFT code, r²SCAN single point with band energies (28 atoms, 48 k-points, bands at 4 k-points): 24 s on 4 vCPUs (AMD EPYC 9R45).", "Our DFT code, r²SCAN DFPT Γ-point phonons, permittivity and Born charges with their ground state (28 atoms, 24 k-points, further k-points of its own for the field's response): 7 s on one H100 GPU.", "pydefect, finite-size charge corrections, 52 runs: 2 to 4 s each on 4 vCPUs, summing to 2.0 min.", "Its runs, timed or not, include those on the perfect crystal, and any on an element, but not those behind its hull of competing phases."]}}